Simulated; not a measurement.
{"formula": "Cu3AsSe4", "space_group": "I-42m", "property": "dilute substitutional solute", "of": {"solute": "Mg"}, "method": {"name": "r²SCAN supercell, relaxed in a fixed cell and corrected for its strain", "program": "dft", "known_error": "In pure non-magnetic metals, plain r²SCAN missed 22 measured heats of solution by 0.13 eV on average and up to 0.5, 32 changes of volume by 0.6 Å³ and up to 3.8, with transition metals' the worst, and 18 bindings with a vacancy by 0.07 eV and up to 0.2, and all three heats at saturation were 0.3 to 0.7 eV too high; no compound was checked."}, "notes": ["One atom of Mg took the place of one of As or Cu or Se in a supercell of 48 atoms that repeats every 10.4 Å, and the atoms were relaxed in the fixed cell. Each of four unlike sites was calculated.", "An element's sites are numbered in the order in which the structure lists them.", "The remaining notes are on the crystal's structure and ground state.", "r²SCAN puts Cu's and Ag's filled d levels too high, so such a compound's gap is typically 0.6 to 1.1 eV too narrow, and can close."], "caution": "The crystal's structure or ground state is in some doubt; see the notes after the results.", "structure": {"cell": {"a": 5.566, "c": 11.049}, "sites": [["Cu", "2a", 0, 0, 0], ["Cu", "4d", 0, 0.5, 0.25], ["As", "2b", 0, 0, 0.5], ["Se", "8i", 0.2462, 0.2462, 0.1289]], "relaxed_in": "r²SCAN", "starting_structure": "a calculated one from the Materials Project"}, "values": {"replaces": "As", "heat_of_solution_from_its_element_eV": -2.47, "chemical_potential_of_the_replaced_atom_for_that_heat_from_its_element_eV": -0.28, "heat_of_solution_at_saturation_eV": 0.43, "change_of_volume_Å3_per_solute_atom": 0.3}, "ground_state": {"method": "r²SCAN", "program": "dft", "energy_above_hull_meV_per_atom": 0, "magnetic_order": "none"}, "notes_on_the_results": {"notes": ["Its heat of solution on As is −2.47 eV, counted from hcp Mg (space group P6_3/mmc), so dissolving it gives off heat. That is for the growth of the host that favours the solute most, with a chemical potential, counted from the element at 0 K, of −0.28 eV for As, in equilibrium with solid As₂Se₃ from the Materials Project and solid CuSe from our own calculations. The heat would be −2.09 eV on Cu1, −2.06 eV on Cu2 and −0.22 eV on Se, in the growth that favours each. So those differences needn't be site preferences. The Mg prefers the site of As to that of Cu1 by 0.38 eV where the host is grown poorest in As or Cu or Se. At saturation the heat on As is 0.43 eV, with chemical potentials, counted from the elements at 0 K, of −2.73 eV for Mg and −0.11 eV for As, in equilibrium with solid CuSe from our own calculations and solid MgSe from the Materials Project. That heat depends on how stable solid CuSe really is, for which only a predicted structure was used. The higher the heat at saturation, the less dissolves.", "With the Mg on As, relaxing moves the nearest atoms: 4 Se by 0.09 Å outwards on average. The Mg stays on the site, and as nearest neighbours has 4 Se at 2.54 Å. By the cell's stress and the host's bulk modulus, each atom of Mg would swell the crystal by 0.3 Å³, or 1% of a mean atom's volume. This state has no moments, and no run started with one on the solute.", "On Cu1 the Mg would change the volume by +15.2 Å³, and has 4 Se at 2.56 Å. On Cu2 it would change the volume by +15.1 Å³, and has 4 Se at 2.54 Å. On Se it would change the volume by +1.6 Å³, ends 1.23 Å off the site, and has 4 Se at 2.61 to 3.04 Å and 1 Cu at 2.78 Å.", "No site between the atoms was calculated. Each cell was relaxed again after the Mg had been pushed 0.3 Å off its place, so that no symmetry could hold it. That gained no more than 0.02 eV. A lower form may still have been missed. Zero-point motion and the entropy of vibrations are left out.", "The remaining notes are on the crystal's structure and ground state.", "Learned potentials relaxed some other structures of this formula and put them higher, and DFT didn't calculate them, so one may still be lower."]}, "run_times": {"this_property": ["Choice of a supercell: 4 s on 16 vCPUs (AMD EPYC).", "r²SCAN single point (8 atoms, 1,050 k-points): 56 s on 16 vCPUs (AMD EPYC).", "r²SCAN single point, 10 runs: from 44 s (8 atoms, 1,050 k-points) to 5.7 min (48 atoms, 175 k-points) on 16 vCPUs (AMD EPYC), summing to 31 min.", "r²SCAN relaxation in a fixed cell, 12 runs (48 atoms, 3×3×3 k-mesh): from 86 s (4 steps) to 6.7 min (20 steps) on 16 vCPUs (AMD EPYC), summing to 29 min.", "Together these used 16 vCPU-hours.", "Its runs, timed or not, include those on the perfect crystal, but not any shared ones behind its elements' energies and its competing phases."]}}